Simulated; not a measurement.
{"formula": "BaSnSi2O6", "space_group": "Cmcm", "property": "Seebeck coefficient against doping and temperature", "of": {"carriers": "holes"}, "method": {"name": "Boltzmann equation at a constant relaxation time, on HSE06's bands with spin–orbit coupling, as our own script fitted them to its levels and r²SCAN's", "program": "The DFT code and BoltzTraP2 26.3.1", "known_error": "In our only tests with gaps over 1 eV in r²SCAN, on three oxides and TiCoSb, whose gaps reach 2.2 eV, it fell short of all 14 measured coefficients, typically by a third."}, "notes": ["BoltzTraP2 interpolated the bands from 188 k-points that symmetry leaves distinct, and misses further points near the edges by about 1 meV.", "Each mass is that of one parabolic band with as many holes and the same conductivity or Seebeck coefficient.", "The values without an axis are for grains of all orientations side by side.", "While one sign of carrier conducts, the coefficient depends on how the relaxation time changes with energy, and not on its length. The second set of values has scattering in proportion to the density of states, which in doped crystals missed measurements by more, nearly always falling short, and sometimes had the wrong sign.", "Doping only moves the Fermi level in the static crystal's bands, which is crude at 10²¹ per cm³. Phonon drag and polarons are left out, and whether the crystal can be so doped or so heated isn't calculated.", "The remaining notes are on the crystal's structure and ground state.", "The gap in r²SCAN is typically 20 to 30% too narrow, by our tests."], "caution": "Some of these results are doubtful; see the notes after them.", "values": {"net_doping_per_cm3": [1e+18, 1e+19, 1e+20, 1e+21], "seebeck_coefficient_microvolt_per_K": {"300 K": [733, 535, 337, 142], "600 K": [793, 595, 396, 198], "900 K": [818, 620, 421, 221]}, "seebeck_coefficient_with_scattering_by_density_of_states_microvolt_per_K": {"300 K": [724, 525, 328, 136], "600 K": [791, 593, 395, 199], "900 K": [831, 633, 435, 238]}, "seebeck_coefficient_by_axis_microvolt_per_K": {"a": {"300 K": [742, 543, 345, 151], "600 K": [802, 604, 405, 206], "900 K": [825, 626, 427, 226]}, "b": {"300 K": [698, 500, 302, 113], "600 K": [766, 568, 370, 176], "900 K": [799, 601, 402, 205]}, "c": {"300 K": [726, 528, 330, 132], "600 K": [780, 581, 383, 184], "900 K": [807, 609, 410, 211]}}, "conductivity_over_relaxation_time_1e18_per_ohm_m_s": {"300 K": [0.005, 0.05, 0.5, 5.1], "600 K": [0.0051, 0.051, 0.52, 5.2], "900 K": [0.0051, 0.051, 0.51, 5.0]}, "conductivity_over_relaxation_time_by_axis_1e18_per_ohm_m_s": {"a": {"300 K": [0.0091, 0.091, 0.92, 9.7], "600 K": [0.01, 0.1, 1.0, 10], "900 K": [0.01, 0.1, 1.0, 10]}, "b": {"300 K": [0.0013, 0.013, 0.13, 1.1], "600 K": [0.0011, 0.011, 0.1, 0.96], "900 K": [0.00093, 0.0093, 0.092, 0.88]}, "c": {"300 K": [0.0047, 0.047, 0.46, 4.6], "600 K": [0.0044, 0.044, 0.43, 4.2], "900 K": [0.004, 0.04, 0.4, 3.9]}}, "fermi_level_below_the_valence_band_top_eV": {"300 K": [-0.16, -0.1, -0.04, 0.04], "600 K": [-0.37, -0.25, -0.13, 0.01], "900 K": [-0.58, -0.41, -0.22, -0.03]}, "conductivity_mass_in_electron_masses": {"300 K": [5.6, 5.6, 5.6, 5.5], "600 K": [5.5, 5.5, 5.5, 5.4], "900 K": [5.6, 5.6, 5.6, 5.6]}, "seebeck_mass_in_electron_masses": {"300 K": [6.4, 6.4, 6.3, 5.7], "600 K": [5.1, 5.1, 5.1, 4.7], "900 K": [4.1, 4.1, 4.1, 3.8]}, "highest_power_factor_over_relaxation_time_1e10_W_per_m_K2_s": {"300 K": 11, "600 K": 20, "900 K": 25}, "doping_at_that_power_factor_per_cm3": {"300 K": 8e+20, "600 K": 1e+21, "900 K": 1e+21}, "seebeck_coefficient_at_that_power_factor_microvolt_per_K": {"300 K": 161, "600 K": 198, "900 K": 221}, "gap_of_these_bands_eV": 4.63}, "structure": {"cell": {"a": 5.435, "b": 15.449, "c": 7.205}, "sites": [["Ba", "4c", 0, 0.2851, 0.25], ["Sn", "4c", 0, 0.5792, 0.25], ["Si", "8f", 0, 0.104, 0.5268], ["O", "4a", 0, 0, 0], ["O", "4c", 0, 0.8727, 0.25], ["O", "16h", 0.2463, 0.147, 0.057]], "relaxed_in": "r²SCAN", "starting_structure": "a guess, made by putting other elements into another crystal's structure, and relaxing or resizing it with learned potentials"}, "ground_state": {"method": "r²SCAN", "program": "dft", "energy_above_hull_meV_per_atom": 1, "magnetic_order": "none"}, "notes_on_the_results": {"notes": ["The holes are so heavy that they may hop rather than move in bands, which the calculation assumes.", "The bands are r²SCAN's, corrected by a fit to HSE06's own levels at 38 k-points. Near the edges the fit misses a point that is left out of it by about 2 meV, on average.", "The bands have a gap of 4.63 eV, against a gap of 4.06 eV in r²SCAN with spin–orbit coupling.", "Within 0.3 eV of their top, the valence bands have maxima at the zone-boundary point k = (0.5, 0.5, 0) (one valley) and at the zone-boundary point k = (0.5, 0.5, 0.5) (one valley, 0.09 eV lower). Here k is in the reciprocal axes of the conventional cell. Valleys with a barrier of under 15 meV between them count as one.", "The highest power factor is sought among the dopings of 10¹⁷ to 10²¹ per cm³ that give the coefficient the carriers' own sign, and leave the Fermi level within 0.5 eV of the gap. At 600 and 900 K it is still rising at one of those limits."]}, "run_times": {"this_property": ["r²SCAN+SOC single point with band energies, 6 runs (20 atoms, 36 k-points): from 10 s (bands at 4 k-points) to 48 s (bands at 82 k-points) on 16 vCPUs (AMD EPYC), summing to 3.0 min.", "Gaussian-process model of a hybrid's correction to the bands, 3 runs: 1 to 2 s each on 4 vCPUs, summing to 4 s.", "HSE06+SOC single point with band energies, 4 runs (20 atoms, 3×3×3 k-mesh, light settings): from 71 s (bands at 9 k-points) to 77 s (bands at 6 k-points) on 32 vCPUs (AMD EPYC), summing to 5.0 min.", "BoltzTraP2, band interpolation and Boltzmann transport (20 atoms, 5 bands, 188 irreducible k-points): 3 s on 4 vCPUs (Intel Xeon).", "BoltzTraP2, band interpolation and search for valleys (20 atoms, 5 bands, 188 irreducible k-points): 2 s on 4 vCPUs (Intel Xeon).", "Together these used 3.4 vCPU-hours."]}}